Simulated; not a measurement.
{"formula": "HoPdGa", "space_group": "Pnma", "property": "surface energy and work function", "of": {"face": "(1 0 0)", "terminations": ["half a plane of Ho, with Ho at 0.22 Å beneath it as cut", "half a plane of Ho, with Ga at 1.12 Å beneath it as cut"]}, "method": {"name": "r²SCAN on a slab", "program": "our DFT code", "known_error": "In our r²SCAN tests, work functions were 0.2 eV too low on average and up to 0.7 (37 faces of 16 crystals), and five elements' mean surface energies within 21% of measurement; compounds' are untested."}, "notes": ["The surface stress is rough: in our test on one face of a metal, it went from 0.8 to 1.9 N/m with the mesh and the thickness.", "The cut leaves half of one plane on each side, and a face that ends in a whole plane can have very different values.", "The cut breaks 17.9 Ho–Ga (3.06 to 3.19 Å), 17.9 Ho–Pd (2.89 to 3.38 Å), 6.0 Ho–Ho (3.52 Å) and 6.0 Pd–Ga (2.73 Å) bonds per nm², for the two new faces together.", "The slab's two sides differ, so its energy and stress are their means, and any pair of numbers is in the order of the terminations.", "The slab is bare and stoichiometric. A learned potential (PET-OMat) chose its cut and starting positions, from which r²SCAN relaxed it, with its middle held. A reconstruction may have been missed, and no other thickness was tried.", "The remaining notes are on the crystal's structure and ground state.", "Ho is calculated as trivalent, with its 4f electrons held in the core, so their moment and levels are left out. Its PAW file is pslibrary's, regenerated with an added f projector that was set by agreement with VASP."], "caution": "The crystal's structure or ground state is in some doubt; see the notes after the results.", "values": {"mean_surface_energy_J_per_m2": 1.43, "work_function_eV": [2.88, 3.47], "mean_tensile_surface_stress_averaged_over_directions_N_per_m": 0.6, "outer_atoms_move_out_from_slab_middle_A": [{"Ho": -0.27}, {"Ho": -0.29}]}, "structure": {"cell": {"a": 6.884, "b": 4.431, "c": 7.552}, "sites": [["Ho", "4c", 0.0162, 0.25, 0.2004], ["Pd", "4c", 0.2829, 0.25, 0.9056], ["Ga", "4c", 0.179, 0.25, 0.5773]], "relaxed_in": "r²SCAN", "starting_structure": "a calculated one from the Materials Project", "slab": {"atoms": 48, "thickness_A": 13.8, "surface_cell": {"a": 4.43, "b": 15.1, "gamma": 90.0}}}, "ground_state": {"method": "r²SCAN", "program": "our DFT code", "energy_above_hull_meV_per_atom": 0, "magnetic_order_without_4f_moments": "none"}, "notes_on_the_results": {"notes": ["Another cut of this face gives 1.41 J/m², as the mean of its two sides.", "Another cut of this face gives 1.43 J/m².", "The remaining notes are on the crystal's structure and ground state.", "Learned potentials relaxed some other structures of this formula and put them higher, and DFT didn't calculate them, so one may still be lower."]}, "run_times": {"this_property": ["The learned potential PET-OMat, first guess at the structure, which DFT may not use (12 atoms): 9 s on 4 vCPUs (AMD EPYC).", "The learned potential PET-OMat, screening and relaxations of candidate slabs, 3 runs (at most 112 atoms): from 59 s (1 face) to 5.8 min (13 faces) on 16 vCPUs (AMD EPYC), summing to 7.8 min.", "Our DFT code, r²SCAN relaxation in a fixed cell, 6 runs (cell with vacuum): from 46 s (24 atoms, 45 k-points, 5 steps) to 6.9 min (48 atoms, 27 k-points, 6 steps) on 16 vCPUs (Intel Xeon), summing to 13 min.", "Our DFT code, r²SCAN single point, 10 runs: from 22 s (12 atoms, 936 k-points) to 6.2 min (48 atoms, 52 k-points, cell with vacuum) on 16 vCPUs, summing to 15 min.", "Together these used 9.5 vCPU-hours.", "These runs were for 6 cuts of its faces together."]}}